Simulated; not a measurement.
{"what": "Modifying a surface, as before an etch: added F, on bare Mo(211)", "coverage": "6 F atoms in the cell, which is 6.2 per nm², or 3/4 for each (1×1) cell of the unreconstructed face", "series": "The coverage changes, through 1, 2, 4, 6, 8, 12, 16 and 24 in the cell.", "method": "Plane-wave PAW DFT in our DFT code, with a smooth cutoff centred on 570 eV, a shifted 3×4 mesh, a dipole correction, and Gaussian smearing of 0.2 eV, extrapolated to zero. Slabs and gases were relaxed in r²SCAN+rVV10. RPBE and rev-vdW-DF2 are single points on the r²SCAN+rVV10 structures and lattice, and of those only rev-vdW-DF2 has dispersion. The cell keeps the untreated lattice, so a modified layer can be strained. Energies have no zero-point, thermal or spin–orbit terms, and none is a barrier. Each slab's energy had a search for lower electronic states, spin-polarised ones included. Each gas is the lowest of a few shapes, in each functional's own lowest spin, which needn't be the measured ground state.", "starting_surface": "Mo₆₄, over 96.8 Å². The slab was cut from the bulk crystal, with 8 atomic layers. The lowest 3 are held at the bulk's places.", "search": "Basin hopping with short anneals, on the learned potentials PET-MAD-XS and PET-MAD-S (1.6), which have no spin, tried 6,792 structures, with the added atoms on the surface, in its bonds and beneath it. The lowest structures with other added elements were also tried here, first on a learned potential. The structure shown was missed by this coverage's own search, and made from the lowest with another element in the added one's place. The surface's own atoms could move, but none was added or lost. A structure didn't count if a molecule had come off, if two like added atoms had bonded, if one lay among the held atoms, or if it stood over 6 Å above the starting top. DFT calculated 9 of them and relaxed 5, with PET-MAD-S choosing the optimiser's steps. 6 others went uncalculated, for want of time. The lowest in this cell needn't be the real surface's form, nor one that it can reach.", "known_errors": "This kind's check against measurements passed for structures, and missed for energies and levels. In r²SCAN+rVV10, 25 bond lengths of adatoms on metals, Si and Ge were off by a mean 1.3% (0.03 Å), and the commonest site was right in all 30 layers, though for I on Ni(100) the lowest structure was a rebuilt one, and not the measured overlayer. It overbound H, O, Cl and I on metals by a mean 12% of the bond to the free atom (0.41 eV in 14 cases, against a mark of 8%), and by 28% in the four with a halogen. On those 14, rev-vdW-DF2 erred by 12% and RPBE by 5%. They take the lowest calculated coverage, which can be below the measured one. In r²SCAN+rVV10, eight changes of a work function, ionisation energy or electron affinity were off by a mean 38% (0.51 eV, against a mark of 25%), and 11 of 12 measured signs were right. The largest error was 87% (2.6 eV), for O on diamond, where the search found a rebuilt layer that the real surface needn't have. Against nine measured enthalpies of reactions among main-group gases, the bare electronic energies were off by a mean 2% (0.16 eV) in r²SCAN+rVV10, 8% in RPBE, 5% in rev-vdW-DF2 and 2% in HSE06. Against four of tungsten's fluorides, which also lack spin–orbit coupling, r²SCAN+rVV10 overbound by a mean 7% (0.9 eV). Removal energies haven't been checked against measurements, and aren't etch rates. They can jump by several eV between coverages, with how well the hole heals. Of about 1,600 whose remaining atoms another calculation also reached, a fifth were over 10% lower with the rest in its lowest known form. RPBE's removal energies can be far below the others'. In one test each on Si, TiN and HfO₂, relaxing the slabs in RPBE at its own volume raised them by 1, 5 and 19% (up to 0.65 eV), which closed under a fifth of that difference. A second search, twice as hard and from another seed, ended over 0.05 eV a cell above or below the first in 3 of 78 plain overlayers, and in 33 of 76 rebuilt layers. Those 33 differed by a median 3% of the mean reaction energy (0.04 eV), and four by over 10%. On the same structures and one k-point, VASP differed from our DFT code by a mean 0.7% in both 173 reaction energies (0.01 eV) and 100 removal energies (0.03 eV).", "doubts": ["Some of these results are doubtful; see the notes after them."], "lowest_structure_in_r²SCAN+rVV10": "The added atoms lie on the surface, and break none of its back bonds.", "reaction_energies_eV (negative is downhill)": [{"reaction": "1/2 F₂(g) → F(surface)", "mean_from_the_starting_surface": {"r²SCAN+rVV10": -4.91, "RPBE": -4.32, "rev-vdW-DF2": -4.6}, "methods_on_its_sign": "they agree", "mean_from_4_to_6_in_the_cell": {"r²SCAN+rVV10": -4.75, "RPBE": -4.12, "rev-vdW-DF2": -4.43}}, {"reaction": "F(g) → F(surface)", "mean_from_the_starting_surface": {"r²SCAN+rVV10": -5.77, "RPBE": -5.3, "rev-vdW-DF2": -5.78}, "methods_on_its_sign": "they agree"}, {"reaction": "HF(g) → F(surface) + 1/2 H₂(g)", "mean_from_the_starting_surface": {"r²SCAN+rVV10": -2.1, "RPBE": -1.62, "rev-vdW-DF2": -1.89}, "methods_on_its_sign": "they agree"}], "taking_off_an_atom": {"about": "The energy to take one atom of the surface into the gas, alone or with ligands from within 5 Å. PET-MAD-S ranked up to 12 unlike atoms that have enough within that reach, mostly with only their own and the nearest others, and DFT relaxed what the easiest of those left behind. That had no further search, so each value is an upper bound on its reaction's energy in this cell. A lone atom was taken from a modified site. Bonds and moves are net changes, since a like atom can drop into the hole. Only these products were tried.", "from_this_surface": [{"leaves_as": "Mo(g)", "its_unpaired_electrons_in_r²SCAN+rVV10": 6, "energy_eV": {"r²SCAN+rVV10": 7.36, "RPBE": 6.7, "rev-vdW-DF2": 7.98}, "methods_on_the_sign": "they agree", "bonds_cut": {"Mo–Mo": 5, "Mo–F": 1}, "atoms_tried": 3, "largest_move_of_the_rest_Å": 0.34, "doubts": ["Some of these results are doubtful; see the notes after them."], "notes_on_the_results": {"doubts": ["It's magnetic in r²SCAN+rVV10 (1.0 μB over all atoms) but hardly or not at all in RPBE, so that may be r²SCAN's known excess of magnetism."]}}, {"leaves_as": "MoF₄(g)", "its_unpaired_electrons_in_r²SCAN+rVV10": 2, "energy_eV": {"r²SCAN+rVV10": 9.22, "RPBE": 7.04, "rev-vdW-DF2": 8.62}, "methods_on_the_sign": "they agree", "bonds_cut": {"Mo–Mo": 5, "Mo–F": 6}, "its_ligands": "It had 2 of its 4 ligands, and took 2 from other atoms.", "atoms_tried": 6, "largest_move_of_the_rest_Å": 0.2, "doubts": ["Some of these results are doubtful; see the notes after them."], "notes_on_the_results": {"doubts": ["It's magnetic in r²SCAN+rVV10 (1.1 μB over all atoms) but hardly or not at all in RPBE, so that may be r²SCAN's known excess of magnetism."]}}], "from_the_starting_surface": [{"leaves_as": "Mo(g)", "its_unpaired_electrons_in_r²SCAN+rVV10": 6, "energy_eV": {"r²SCAN+rVV10": 7.0, "RPBE": 6.47, "rev-vdW-DF2": 7.65}, "methods_on_the_sign": "they agree", "bonds_cut": {"Mo–Mo": 5}, "atoms_tried": 3, "largest_move_of_the_rest_Å": 0.06, "doubts": ["Some of these results are doubtful; see the notes after them."], "notes_on_the_results": {"doubts": ["It's magnetic in r²SCAN+rVV10 (1.6 μB over all atoms) but hardly or not at all in RPBE, so that may be r²SCAN's known excess of magnetism.", "In r²SCAN+rVV10 the program warned of: unconfirmed state.", "In RPBE the program warned of: unconfirmed state.", "In rev-vdW-DF2 the program warned of: unconfirmed state."]}}]}, "the_modified_layer": {"about": "All in r²SCAN+rVV10, as means over each group. For the surface's own atoms, two numbers are the values before and after the modification. Bonds are judged by distance. A back bond joins two of the starting surface's atoms, other than H and terminal groups, and counts as broken once it's 25% longer or another atom has gone into it. ICOHP (more negative for a stronger covalent bond, and not a bond energy) and the bond order ICOBI come from our DFT code's own, still provisional projection, and compare only between bonds of the same elements. Bader's charges are left out where their basins are in doubt. Löwdin's depend on the projection, and show only trends.", "added_atoms": [{"atoms": "6 F, bonded to 2 Mo", "height_over_those_Å": 1.55, "Bader_charge_e": -0.7, "Löwdin_charge_e": -0.48, "F–Mo": {"length_Å": 2.075, "ICOHP_eV": -2.9, "ICOBI": 0.31}}], "lowest_and_highest_added_atom_over_the_starting_top_Å": [1.6, 1.69], "mean_distance_to_the_nearest_like_added_atom_Å": {"F": 3.29}, "the_surface's_atoms": [{"atoms": "4 Mo, bonded to 1 F of the added atoms", "rise_Å": 0.06, "Bader_charge_e": [-0.16, 0.19], "change_of_Löwdin_charge_e": 0.25, "back_bonds_an_atom": {"before": 5.0, "kept": 5.0}, "kept_back_bonds": {"to": "Mo", "length_Å": [2.644, 2.676], "ICOHP_eV": [-2.58, -2.38], "ICOBI": [0.743, 0.69]}}, {"atoms": "4 Mo, bonded to 2 F of the added atoms", "rise_Å": 0.13, "Bader_charge_e": [-0.16, 0.51], "change_of_Löwdin_charge_e": 0.49, "back_bonds_an_atom": {"before": 5.0, "kept": 5.0}, "kept_back_bonds": {"to": "Mo", "length_Å": [2.644, 2.69], "ICOHP_eV": [-2.58, -2.22], "ICOBI": [0.743, 0.646]}}], "broken_back_bonds_in_the_cell": 0, "the_cell's_net_and_summed_absolute_moments_μB": {"before": [0.0, 1.5], "after": [0.0, 0.4], "note": "0.4 of that last sum lies on the held atoms at the slab's back, and not in the modified layer."}}, "levels_eV": {"work_function_before_and_after": {"r²SCAN+rVV10": [4.2, 5.35], "RPBE": [3.93, 5.08], "rev-vdW-DF2": [4.35, 5.46]}, "its_change": {"r²SCAN+rVV10": 1.15, "RPBE": 1.14, "rev-vdW-DF2": 1.1}}, "other_structures": {"others_that_r²SCAN+rVV10_relaxed_to_within_0.01_to_0.2_eV_a_cell": 1}, "structure": {"about": "Relaxed in r²SCAN+rVV10, in Cartesian Å, and without its 32 deepest atoms.", "cell": [[10.891, 0.0, 0.0], [0.0, 8.893, 0.0], [0.0, 0.0, 28.0]], "added": ["F 2.29 4.45 12.47", "F 7.74 4.45 12.47", "F 5.02 4.45 12.47", "F 10.46 4.45 12.47", "F 7.73 0.00 12.38", "F 2.29 0.00 12.38"], "others": ["Mo 3.64 4.45 10.92", "Mo 9.09 4.45 10.92", "Mo 6.37 4.45 10.91", "Mo 0.93 4.45 10.91", "Mo 6.29 0.00 10.85", "Mo 0.84 0.00 10.85", "Mo 3.67 0.00 10.82", "Mo 9.12 8.89 10.82", "Mo 9.97 6.65 9.70", "Mo 4.52 6.65 9.70", "Mo 4.52 2.24 9.70", "Mo 9.97 2.24 9.70", "Mo 7.23 6.63 9.68", "Mo 1.78 6.63 9.68", "Mo 1.78 2.26 9.68", "Mo 7.23 2.26 9.68", "Mo 8.22 0.00 8.42", "Mo 2.78 0.00 8.42", "Mo 2.76 4.45 8.38", "Mo 8.20 4.45 8.38", "Mo 0.02 4.45 8.38", "Mo 5.47 4.45 8.38", "Mo 5.49 0.00 8.38", "Mo 0.04 0.00 8.38", "Mo 0.93 2.22 7.17", "Mo 0.93 6.67 7.17", "Mo 6.37 2.22 7.17", "Mo 6.37 6.67 7.17", "Mo 9.09 2.22 7.17", "Mo 9.09 6.67 7.17", "Mo 3.65 2.22 7.17", "Mo 3.65 6.67 7.17"]}, "notes_on_the_results": {"doubts": ["Of the starting surface: It's magnetic in r²SCAN+rVV10 (1.5 μB over all atoms) but hardly or not at all in RPBE, so that may be r²SCAN's known excess of magnetism."]}, "run_times": ["r²SCAN+rVV10 relaxation of the starting surface in our DFT code, with other functionals' single points (64 atoms): 2,673 s on 32 vCPUs (AMD EPYC).", "r²SCAN+rVV10 relaxations of a gas in our DFT code, with other functionals' single points, 6 runs (1 to 5 atoms): 29 to 1,851 s each on 8 vCPUs (AMD EPYC).", "relaxations with the treatment undone, on the learned potential PET-MAD-S (1.6): 41 s on 32 vCPUs (AMD EPYC 9755).", "r²SCAN+rVV10 relaxations of the surfaces that products leave behind, in our DFT code, with other functionals' single points, 2 runs (63 to 69 atoms): 2,198 to 29,185 s each on 32 vCPUs (AMD EPYC, AMD EPYC 9755).", "basin hopping on the learned potentials PET-MAD-XS and PET-MAD-S (1.6), 2 runs (70 atoms): 443 to 737 s each on 16 vCPUs (Intel Xeon).", "r²SCAN+rVV10 relaxations of a coverage's candidates in our DFT code, with other functionals' single points, 4 runs (70 atoms): 6,779 to 25,069 s each on 32 vCPUs (AMD EPYC, AMD EPYC 9755, Intel Xeon).", "relaxations with a learned potential, and not DFT (70 atoms): 1 s on one shared H100."]}